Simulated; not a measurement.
{"formula": "Y6Pd5Sn", "space_group": "Cmmm", "property": "Bader charges", "method": {"name": "r²SCAN, with Bader's analysis of the density", "program": "our DFT code", "known_error": "In our tests on over 100 crystals, our DFT code's and VASP's mean charges of an element differed by 0.01 e in the median, and by about 0.3 e at most, in perchlorates, where our DFT code's match a calculation with all the electrons."}, "notes": ["Sites are numbered by element in the order of the structure's list, and are given only where an element's atoms differ by 0.05 e or more.", "A Bader charge is not an oxidation state: in a salt it's usually smaller, and in an alloy it also counts how the atoms share the space.", "Our own script averages the atoms' charges, and gives any maximum of the density on a bond between two like atoms of a non-metal or metalloid to those atoms.", "Electrons between the atoms, as in an electride, count as an atom's unless the density has a maximum there.", "The values leave out spin–orbit coupling."], "structure": {"cell": {"a": 5.01, "b": 15.046, "c": 7.11}, "sites": [["Y", "4k", 0, 0, 0.2358], ["Y", "8n", 0, 0.3282, 0.2459], ["Pd", "2b", 0.5, 0, 0], ["Pd", "4i", 0, 0.1659, 0], ["Pd", "4j", 0, 0.1574, 0.5], ["Sn", "2c", 0.5, 0, 0.5]], "relaxed_in": "r²SCAN", "starting_structure": "a calculated one from the Alexandria database"}, "values": {"mean_charges_e": {"Y": 1.64, "Pd": -1.67, "Sn": -1.47}, "charges_of_unlike_sites_e": {"Pd1": -1.63, "Pd2": -1.73, "Pd3": -1.62}, "mean_basin_volumes_Å3": {"Y": 15.9, "Pd": 28.2, "Sn": 31.7}}, "ground_state": {"method": "r²SCAN", "program": "our DFT code", "energy_above_hull_meV_per_atom": 73, "magnetic_order": "none"}, "run_times": {"this_property": ["Our DFT code, r²SCAN single point with Bader charges (12 atoms, 320 k-points): 76 s on 4 vCPUs (Intel Xeon)."]}}